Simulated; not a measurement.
{"formula": "Hf2Pt2InSb", "space_group": "I-42d", "property": "surface energy and band edges", "of": {"face": "(0 0 1)", "terminations": ["2 Pt, with Hf2InSb at 1.59 Å beneath it as cut", "Hf2InSb, with 2 Pt at 1.59 Å beneath it as cut"]}, "method": {"name": "r²SCAN on a slab, with HSE06 for the band edges that are marked so", "program": "dft", "known_error": "In our tests on ten faces, ionisation energies were on average 0.4 eV off in HSE06 and 0.8 in r²SCAN, and up to 1.1 and 1.7 too low (MgO), and seven faces' affinities 0.3 and 0.4 eV off on average, and up to 0.9 and 1.2; the surface energy is untested."}, "notes": ["The band edges given are the crystal's own.", "The surface stress is rough: in our test on one face of a metal, it went from 0.8 to 1.9 N/m with the mesh and the thickness.", "The slab's two sides differ, so its energy and stress are their means, and any pair of numbers is in the order of the terminations.", "The slab is bare and stoichiometric. A learned potential (PET-OMat) chose its cut and starting positions, from which r²SCAN relaxed it, with its middle held. A reconstruction may have been missed.", "The values leave out spin–orbit coupling.", "The remaining notes are on the crystal's structure and ground state.", "In an intermetallic compound, boride, carbide or silicide of a transition metal, the gap in r²SCAN can be too wide as well as too narrow."], "caution": "Some of these results are doubtful; see the notes after them.", "structure": {"cell": {"a": 6.342, "c": 12.727}, "sites": [["Hf", "8c", 0, 0, 0.2451], ["Pt", "8d", 0.2553, 0.25, 0.125], ["In", "4a", 0, 0, 0], ["Sb", "4b", 0, 0, 0.5]], "relaxed_in": "r²SCAN", "starting_structure": "a calculated one from the Open Quantum Materials Database", "slab": {"atoms": 36, "thickness_A": 19.1, "surface_cell": {"a": 6.34, "b": 6.34, "gamma": 90.0}}}, "values": {"mean_surface_energy_J_per_m2": 2.07, "ionisation_energy_eV": [4.96, 4.39], "electron_affinity_eV": [3.94, 3.38], "ionisation_energy_hse06_eV": [4.95, 4.52], "electron_affinity_hse06_eV": [3.77, 3.33], "work_function_eV": [4.3, 3.73], "mean_tensile_surface_stress_averaged_over_directions_N_per_m": 1.5, "outer_atoms_move_out_from_slab_middle_A": [{"Pt": -0.22}, {"Hf": -0.1, "In": 0.21, "Sb": 0.12}]}, "ground_state": {"method": "r²SCAN", "program": "dft", "energy_above_hull_meV_per_atom": 0, "magnetic_order": "none"}, "notes_on_the_results": {"notes": ["The slab has no gap, because its faces have states of their own or charge passes between them. Moments or a larger reconstruction could open a gap and lower the energy.", "HSE06 was run on a mesh that is coarse for a slab with no gap, so its band edges are less sure.", "The cut breaks 9.9 Hf–Pt (2.73 to 2.77 Å), 5.0 Hf–In (3.12 Å), 5.0 Hf–Sb (3.24 Å), 5.0 Pt–In (2.77 Å) and 5.0 Pt–Sb (2.73 Å) bonds per nm², for the two new faces together.", "Another cut of this face gives 1.95 J/m²."]}, "run_times": {"this_property": ["The learned potential PET-OMat, first guess at the structure, which DFT may not use (12 atoms): 13 s on 4 vCPUs (Intel Xeon).", "The learned potential PET-OMat, screening and relaxations of candidate slabs, 3 runs (at most 128 atoms): from 37 s (1 face) to 2.8 min (13 faces) on 16 vCPUs, summing to 4.1 min.", "r²SCAN single point, 19 runs: from 22 s (36 atoms, 9 k-points, cell with vacuum) to 2.7 min (60 atoms, 49 k-points, cell with vacuum) on 16 vCPUs (AMD EPYC), summing to 20 min.", "r²SCAN single point, 9 runs: from 12 s (12 atoms, 4×4×4 k-mesh) to 89 s (24 atoms, 60 k-points) on 4 vCPUs, summing to 7.2 min.", "r²SCAN relaxation in a fixed cell, 12 runs (cell with vacuum): from 22 s (24 atoms, 9 k-points, 6 steps) to 2.9 min (60 atoms, 25 k-points, 4 steps) on 16 vCPUs (AMD EPYC), summing to 13 min.", "HSE06 single point with band energies (12 atoms, 75 k-points, bands at 2 k-points): 63 s on 16 vCPUs (AMD EPYC).", "r²SCAN single point with band energies, 2 runs (12 atoms, bands at 1 k-point): 10 s (32 k-points) and 15 s (75 k-points) on 4 vCPUs (AMD EPYC).", "r²SCAN single point with band energies, 3 runs (cell with vacuum): from 67 s (36 atoms, 25 k-points, bands at 16 k-points) to 3.2 min (72 atoms, 10 k-points, bands at 14 k-points) on 16 vCPUs (AMD EPYC), summing to 6.3 min.", "HSE06 single point, 5 runs (cell with vacuum): from 68 s (24 atoms, 9 k-points) to 4.8 min (48 atoms, 6 k-points) on 16 vCPUs (AMD EPYC), summing to 14 min.", "Together these used 16 vCPU-hours.", "These runs were for 5 cuts of its faces together."]}}